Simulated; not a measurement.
{"formula": "Rb2NaNiBr6", "space_group": "R-3m", "property": "Bader charges", "method": {"name": "r²SCAN+U+rVV10 (U = 2.4 eV on Ni), with Bader's analysis of the density", "program": "our DFT code", "known_error": "In our tests on over 100 crystals, our DFT code's and VASP's mean charges of an element differed by 0.01 e in the median, and by about 0.3 e at most, in perchlorates, where our DFT code's match a calculation with all the electrons."}, "notes": ["A Bader charge is not an oxidation state: in a salt it's usually smaller, and in an alloy it also counts how the atoms share the space.", "Our own script averages the atoms' charges, and gives any maximum of the density on a bond between two like atoms of a non-metal or metalloid to those atoms.", "Electrons between the atoms, as in an electride, count as an atom's unless the density has a maximum there.", "The remaining notes are on the crystal's structure and ground state.", "r²SCAN+U+rVV10 can choose the wrong magnetic order, or give one to a crystal that really has none."], "caution": "The crystal's structure or ground state is in some doubt; see the notes after the results.", "values": {"mean_charges_e": {"Rb": 0.87, "Na": 0.86, "Ni": 1.03, "Br": -0.6}, "mean_basin_volumes_Å3": {"Rb": 29.4, "Na": 8.6, "Ni": 10.5, "Br": 36.8}}, "structure": {"cell": {"a": 7.357, "c": 19.123}, "sites": [["Rb", "6c", 0, 0, 0.2499], ["Na", "3a", 0, 0, 0], ["Ni", "3b", 0, 0, 0.5], ["Br", "18h", 0.1592, 0.8408, 0.577]], "relaxed_in": "r²SCAN+U+rVV10 (U = 2.4 eV on Ni)", "starting_structure": "a calculated one from the Alexandria database"}, "ground_state": {"method": "r²SCAN+U+rVV10", "program": "our DFT code", "energy_above_hull_meV_per_atom": 91, "magnetic_order": "antiferromagnetic"}, "notes_on_the_results": {"notes": ["The remaining notes are on the crystal's structure and ground state.", "The crystal's relaxation began in space group Fm-3m with 10 atoms in the primitive cell, and didn't keep that symmetry.", "Against the structure on which the magnetic orders were first compared, the lowest one's relaxation strains the crystal by up to 4.0%.", "The crystal comes out as a metal with its U, which suits insulators: a U favours moments, and an order of charges or orbitals that would open a gap can be missed."]}, "run_times": {"this_property": ["Our DFT code, r²SCAN+U+rVV10 single point with Bader charges (20 atoms, 256 k-points, spin-polarised): 53 s on 16 vCPUs (Intel Xeon)."]}}